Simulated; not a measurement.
{"formula": "K3Mo(PO4)2", "space_group": "P-3m1", "property": "electric field gradients and quadrupole couplings", "method": {"name": "r²SCAN+U (U = 2.7 eV on Mo)", "program": "dft", "known_error": "In our tests on 74 crystals, none a known magnet or with a U, 83 quadrupole couplings lay typically 10% from the measured ones, but small ones can be far off, and in four salts with nearly degenerate d orbitals Fe's Mössbauer splittings were mostly 1.6 to 3 times too large."}, "notes": ["The gradients are for atoms at rest. Vzz is the tensor's principal value of largest size. A coupling is the size of eQVzz/h, for the isotope's tabulated quadrupole moment Q (Stone, IAEA, INDC(NDS)-0833, 2021). A site's number counts its element's sites in the structure's order.", "The gradients are those of the magnetic state, whose order, uneven filling of the orbitals or slight distortion can give a site a gradient or an asymmetry that the structure's symmetry forbids. Where it makes a site's atoms differ, the largest is given. An NQR line leaves out the hyperfine field of that order, which would split it.", "The remaining notes are on the crystal's structure and ground state.", "The gap in r²SCAN+U may be too narrow, but a U on Mo or W can also open a gap in a crystal that is really a metal.", "r²SCAN+U can choose the wrong magnetic order, or give one to a crystal that really has none."], "caution": "The crystal's structure or ground state is in some doubt; see the notes after the results.", "values": {"sites": {"K1": {"Vzz_1e21_V_per_m2": -0.22, "asymmetry": 0.0, "Vzz_axis": "along c", "isotope": "39K", "quadrupole_coupling_size_MHz": 0.319, "highest_NQR_line_MHz": 0.159}, "K2": {"Vzz_1e21_V_per_m2": 0.36, "asymmetry": 0.0, "Vzz_axis": "along c (towards a neighbouring O)", "isotope": "39K", "quadrupole_coupling_size_MHz": 0.528, "highest_NQR_line_MHz": 0.264}, "Mo": {"Vzz_1e21_V_per_m2": 0.35, "asymmetry": 0.21, "isotope": "95Mo", "quadrupole_coupling_size_MHz": 0.189, "highest_NQR_line_MHz": 0.056}, "P": {"Vzz_1e21_V_per_m2": -3.7, "asymmetry": 0.0}, "O1": {"Vzz_1e21_V_per_m2": 7.7, "asymmetry": 0.0, "isotope": "17O", "quadrupole_coupling_size_MHz": 4.77, "highest_NQR_line_MHz": 1.43}, "O2": {"Vzz_1e21_V_per_m2": 10.8, "asymmetry": 0.02, "isotope": "17O", "quadrupole_coupling_size_MHz": 6.7, "highest_NQR_line_MHz": 2.01}}}, "structure": {"cell": {"a": 5.499, "c": 7.501}, "sites": [["K", "1a", 0, 0, 0], ["K", "2d", "1/3", "2/3", 0.2779], ["Mo", "1b", 0, 0, 0.5], ["P", "2d", "1/3", "2/3", 0.7372], ["O", "2d", "1/3", "2/3", 0.9374], ["O", "6i", 0.1803, 0.8197, 0.6659]], "relaxed_in": "r²SCAN+U (U = 2.7 eV on Mo)", "starting_structure": "a calculated one from the Alexandria database"}, "ground_state": {"method": "r²SCAN+U", "program": "dft", "energy_above_hull_meV_per_atom": 0, "magnetic_order": "antiferromagnetic"}, "notes_on_the_results": {"notes": ["The remaining notes are on the crystal's structure and ground state.", "A non-collinear magnetic order, of which none was calculated, is likely to be lower."]}, "run_times": {"this_property": ["r²SCAN+U single point with electric field gradients (28 atoms, 144 k-points, spin-polarised): 60 s on 16 vCPUs (Intel Xeon)."]}}